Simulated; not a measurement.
{"series": "Ions by the loss of H from SiH2Brₙ, in the gas", "what_changes": "the number of Br ligands, n", "about": "These values are gathered from the members' own records, and the series may have further members that aren't given here. A pair of members is compared in the methods that have both. The methods disagree on it if two put it in opposite orders, each by more than any stated margin, and it's otherwise too close to tell if one is within that margin. Signs are counted likewise. A percentage is null where the mean size is within the margin. Agreement between methods doesn't show that they're right.", "quantities": [{"quantity": "the threshold at 0 K of dissociative attachment, with the electron on what is lost, in eV", "methods_and_checks": ["A threshold is the least energy that an electron has to bring for the parts at rest, with no barrier or resonance calculated, and a negative one means that the step gives out energy. Single points in PySCF, in a triple-zeta basis with diffuse functions (quadruple zeta for CCSD(T)), on ωB97X-D3(BJ) structures, with a shared spin–orbit shift and, unless the value is vertical, zero-point energy. A member may never have been made. Each ion has the lowest form that any start reached. Other isomers weren't searched for, and may lie lower. Thresholds of attachment aren't checked against measurements."], "members": [{"member": "e⁻ + SiH2 → SiH + H⁻", "ωB97M-V": 2.52, "PBE0-D3(BJ)": 2.5, "r²SCAN-D4": 2.43, "B2GP-PLYP-D3(BJ)": 2.63, "CCSD(T)": 2.52}, {"member": "e⁻ + SiH2Br → SiHBr + H⁻", "ωB97M-V": 1.61, "PBE0-D3(BJ)": 1.99, "r²SCAN-D4": 2.05, "B2GP-PLYP-D3(BJ)": 1.99, "CCSD(T)": 1.76}, {"member": "e⁻ + SiH2Br2 → SiHBr2 + H⁻", "ωB97M-V": 3.05, "PBE0-D3(BJ)": 3.0, "r²SCAN-D4": 2.9, "B2GP-PLYP-D3(BJ)": 3.19, "CCSD(T)": 3.1}], "agreement": {"margin": 0.05, "all methods": {"on_each_member's_sign": {"agree": 3, "disagree": 0}, "on_each_pair's_order": {"agree": 3, "disagree": 0}}, "PBE0-D3(BJ) against ωB97M-V": {"on_each_member's_sign": {"agree": 3, "disagree": 0}, "on_each_pair's_order": {"agree": 3, "disagree": 0}, "mean_difference": 0.103, "mean_absolute_difference_as_percent_of_the_mean_size": 6.3, "mean_absolute_difference_in_changes_between_members_as_percent_of_their_mean_size": 29.9}, "r²SCAN-D4 against ωB97M-V": {"on_each_member's_sign": {"agree": 3, "disagree": 0}, "on_each_pair's_order": {"agree": 3, "disagree": 0}, "mean_difference": 0.0667, "mean_absolute_difference_as_percent_of_the_mean_size": 9.5, "mean_absolute_difference_in_changes_between_members_as_percent_of_their_mean_size": 41.0}, "B2GP-PLYP-D3(BJ) against ωB97M-V": {"on_each_member's_sign": {"agree": 3, "disagree": 0}, "on_each_pair's_order": {"agree": 3, "disagree": 0}, "mean_difference": 0.21, "mean_absolute_difference_as_percent_of_the_mean_size": 8.8, "mean_absolute_difference_in_changes_between_members_as_percent_of_their_mean_size": 18.8}, "CCSD(T) against ωB97M-V": {"on_each_member's_sign": {"agree": 3, "disagree": 0}, "on_each_pair's_order": {"agree": 3, "disagree": 0}, "mean_difference": 0.0667, "mean_absolute_difference_as_percent_of_the_mean_size": 2.8, "mean_absolute_difference_in_changes_between_members_as_percent_of_their_mean_size": 10.4}}}, {"quantity": "the threshold at 0 K of dissociative ionisation, in eV", "methods_and_checks": ["A threshold is the least energy that an electron has to bring for the parts at rest, with no barrier or resonance calculated, and a negative one means that the step gives out energy. Single points in PySCF, in a triple-zeta basis with diffuse functions (quadruple zeta for CCSD(T)), on ωB97X-D3(BJ) structures, with a shared spin–orbit shift and, unless the value is vertical, zero-point energy. A member may never have been made. Each ion has the lowest form that any start reached. Other isomers weren't searched for, and may lie lower. The check that follows covers only the members that are marked as within it. On 16 measured thresholds of dissociative ionisation (of halomethanes, three hydrides and three carbonyls), ωB97M-V is off by a mean of 0.25 eV (2.1%), which passes the limit of 3% that was set beforehand, as do its trends."], "members": [{"member": "e⁻ + SiH2 → SiH⁺ + H + 2 e⁻", "ωB97M-V": 11.01, "PBE0-D3(BJ)": 11.16, "r²SCAN-D4": 11.31, "B2GP-PLYP-D3(BJ)": 11.01, "CCSD(T)": 11.16}, {"member": "e⁻ + SiH2Br → SiHBr⁺ + H + 2 e⁻", "ωB97M-V": 11.38, "PBE0-D3(BJ)": 11.43, "r²SCAN-D4": 11.49, "B2GP-PLYP-D3(BJ)": 11.38, "CCSD(T)": 11.51}, {"member": "e⁻ + SiH2Br2 → SiHBr2⁺ + H + 2 e⁻", "ωB97M-V": 11.37, "PBE0-D3(BJ)": 11.3, "r²SCAN-D4": 11.33, "B2GP-PLYP-D3(BJ)": 11.29, "CCSD(T)": 11.43}], "agreement": {"margin": 0.05, "all methods": {"on_each_member's_sign": {"agree": 3, "disagree": 0}, "on_each_pair's_order": {"agree": 1, "disagree": 0, "too_close_to_tell": 2}}, "PBE0-D3(BJ) against ωB97M-V": {"on_each_member's_sign": {"agree": 3, "disagree": 0}, "on_each_pair's_order": {"agree": 2, "disagree": 0, "too_close_to_tell": 1}, "mean_difference": 0.0433, "mean_absolute_difference_as_percent_of_the_mean_size": 0.8, "mean_absolute_difference_in_changes_between_members_as_percent_of_their_mean_size": 59.5}, "r²SCAN-D4 against ωB97M-V": {"on_each_member's_sign": {"agree": 3, "disagree": 0}, "on_each_pair's_order": {"agree": 1, "disagree": 0, "too_close_to_tell": 2}, "mean_difference": 0.123, "mean_absolute_difference_as_percent_of_the_mean_size": 1.3, "mean_absolute_difference_in_changes_between_members_as_percent_of_their_mean_size": 91.9}, "B2GP-PLYP-D3(BJ) against ωB97M-V": {"on_each_member's_sign": {"agree": 3, "disagree": 0}, "on_each_pair's_order": {"agree": 2, "disagree": 0, "too_close_to_tell": 1}, "mean_difference": -0.0267, "mean_absolute_difference_as_percent_of_the_mean_size": 0.2, "mean_absolute_difference_in_changes_between_members_as_percent_of_their_mean_size": 21.6}, "CCSD(T) against ωB97M-V": {"on_each_member's_sign": {"agree": 3, "disagree": 0}, "on_each_pair's_order": {"agree": 2, "disagree": 0, "too_close_to_tell": 1}, "mean_difference": 0.113, "mean_absolute_difference_as_percent_of_the_mean_size": 1.0, "mean_absolute_difference_in_changes_between_members_as_percent_of_their_mean_size": 24.3}}}, {"quantity": "the threshold at 0 K of dissociative attachment, with the electron on what remains, in eV", "methods_and_checks": ["A threshold is the least energy that an electron has to bring for the parts at rest, with no barrier or resonance calculated, and a negative one means that the step gives out energy. Single points in PySCF, in a triple-zeta basis with diffuse functions (quadruple zeta for CCSD(T)), on ωB97X-D3(BJ) structures, with a shared spin–orbit shift and, unless the value is vertical, zero-point energy. A member may never have been made. Each ion has the lowest form that any start reached. Other isomers weren't searched for, and may lie lower. Thresholds of attachment aren't checked against measurements."], "members": [{"member": "e⁻ + SiH2 → SiH⁻ + H", "ωB97M-V": 2.15, "PBE0-D3(BJ)": 1.74, "r²SCAN-D4": 1.65, "B2GP-PLYP-D3(BJ)": 2.0, "CCSD(T)": 2.0}, {"member": "e⁻ + SiH2Br → SiHBr⁻ + H", "ωB97M-V": 1.18, "PBE0-D3(BJ)": 1.15, "r²SCAN-D4": 1.23, "B2GP-PLYP-D3(BJ)": 1.23, "CCSD(T)": 1.19}, {"member": "e⁻ + SiH2Br2 → SiHBr2⁻ + H", "ωB97M-V": 1.18, "PBE0-D3(BJ)": 1.15, "r²SCAN-D4": 1.23, "B2GP-PLYP-D3(BJ)": 1.23, "CCSD(T)": 1.24}], "agreement": {"margin": 0.05, "all methods": {"on_each_member's_sign": {"agree": 3, "disagree": 0}, "on_each_pair's_order": {"agree": 2, "disagree": 0, "too_close_to_tell": 1}}, "PBE0-D3(BJ) against ωB97M-V": {"on_each_member's_sign": {"agree": 3, "disagree": 0}, "on_each_pair's_order": {"agree": 2, "disagree": 0, "too_close_to_tell": 1}, "mean_difference": -0.157, "mean_absolute_difference_as_percent_of_the_mean_size": 10.4, "mean_absolute_difference_in_changes_between_members_as_percent_of_their_mean_size": 39.2}, "r²SCAN-D4 against ωB97M-V": {"on_each_member's_sign": {"agree": 3, "disagree": 0}, "on_each_pair's_order": {"agree": 2, "disagree": 0, "too_close_to_tell": 1}, "mean_difference": -0.133, "mean_absolute_difference_as_percent_of_the_mean_size": 13.3, "mean_absolute_difference_in_changes_between_members_as_percent_of_their_mean_size": 56.7}, "B2GP-PLYP-D3(BJ) against ωB97M-V": {"on_each_member's_sign": {"agree": 3, "disagree": 0}, "on_each_pair's_order": {"agree": 2, "disagree": 0, "too_close_to_tell": 1}, "mean_difference": -0.0167, "mean_absolute_difference_as_percent_of_the_mean_size": 5.5, "mean_absolute_difference_in_changes_between_members_as_percent_of_their_mean_size": 20.6}, "CCSD(T) against ωB97M-V": {"on_each_member's_sign": {"agree": 3, "disagree": 0}, "on_each_pair's_order": {"agree": 2, "disagree": 0, "too_close_to_tell": 1}, "mean_difference": -0.0267, "mean_absolute_difference_as_percent_of_the_mean_size": 4.9, "mean_absolute_difference_in_changes_between_members_as_percent_of_their_mean_size": 21.6}}}]}